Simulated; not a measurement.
{"series": "Defects on Sb's site in AlSb, at a charge of +1, as scatterers of heat", "what_changes": "the guest", "about": "These values are gathered from the members' own records, and the series may have further members that aren't given here. A pair of members is compared in the methods that have both. The methods disagree on it if two put it in opposite orders, each by more than any stated margin, and it's otherwise too close to tell if one is within that margin. Signs are counted likewise. A percentage is null where the mean size is within the margin. Agreement between methods doesn't show that they're right.", "quantities": [{"quantity": "the thermal resistivity that 1e20 defects per cm³ add at 300 K, in m K/kW", "methods_and_checks": ["Each value is from VASP's force constants in that method, our T-matrix for one defect, and phono3py's Boltzmann equation, with our own sum over the three lowest branches. HSE06 and PBEsol take part of their force constants from r²SCAN, so the three aren't independent. Scattering by free carriers is left out, and for dopants that give them the measured added resistivity is typically four times r²SCAN's. For other impurities r²SCAN's is typically off by a factor of 1.6, either way. Both missed our pass mark of 1.5. Defects nearly always lower the conductivity, so the tally of signs says little here."]}, {"quantity": "the fall in the conductivity, as a mean over directions, at 300 K with 1e20 defects per cm³, in per cent", "methods_and_checks": ["Each value is from VASP's force constants in that method, our T-matrix for one defect, and phono3py's Boltzmann equation, with our own sum over the three lowest branches. HSE06 and PBEsol take part of their force constants from r²SCAN, so the three aren't independent. Scattering by free carriers is left out, and for dopants that give them the measured added resistivity is typically four times r²SCAN's. For other impurities r²SCAN's is typically off by a factor of 1.6, either way. Both missed our pass mark of 1.5. Defects nearly always lower the conductivity, so the tally of signs says little here."]}, {"quantity": "the guest's mean stiffness against being moved alone, as a change in per cent from that of the atom that it replaces", "methods_and_checks": ["Each value is from VASP's force constants in that method, our T-matrix for one defect, and phono3py's Boltzmann equation, with our own sum over the three lowest branches. HSE06 and PBEsol take part of their force constants from r²SCAN, so the three aren't independent. Scattering by free carriers is left out, and for dopants that give them the measured added resistivity is typically four times r²SCAN's. For other impurities r²SCAN's is typically off by a factor of 1.6, either way. Both missed our pass mark of 1.5."]}]}